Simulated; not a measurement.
{"material": "amorphous Sc₀.₉Ta₀.₁O₁.₆ on GaN", "family": "amorphous insulators on GaN and silicon carbide", "design": {"channel": "GaN", "host": "Sc", "guest": "Ta", "share": 0.1, "nitrogen": 0}, "what": "one cell of amorphous Sc₀.₉Ta₀.₁O₁.₆", "formula": "Sc36Ta4O64", "method": "Quenched from the melt with the learned potential PET-MAD, which also gave the vibrations, and relaxed with its cell in r²SCAN (our DFT code). The gap with vibrations is from one snapshot, so its difference from the gap at rest is noisy. A gap is at Γ. It passes over one filled level for every 20 anions, and up to as many empty ones that are spread over fewer than ten atoms. Our DFT code is version 0.2.0, and VASP is version 6.6.1, in our patched build r10. PET-MAD gives forces in two ways, as the gradient of its energy and by a quicker direct prediction, which needn't agree with it. This cell was quenched with the gradient, and the glasses in the method's own check against measurements with the direct forces. The optical permittivity is from r²SCAN in VASP.", "check_against_measurements": {"summary": "Barriers for holes were compared with 18 photoemission values from three groups, mostly of simple oxides on GaN. A change of insulator within one group's values was 0.63 eV off, against 1.03 eV for predicting no change, but among the metal oxides alone it was hardly better than predicting no change. Barriers for electrons failed the same check (1.6 eV off, no better than no change), and oxynitrides, the interface's own dipole and the other properties are unchecked.", "properties": {"barrier for holes": {"bar": "missed, with an error in a change of 0.63 eV, where 0.5 was allowed and predicting no change gives 1.03", "least_change_taken_as_resolved": "0.65 eV"}}, "failed": {"barrier for electrons": "an error in a change of 1.63 eV, against a bar of 0.50 and 1.60 for predicting no change"}}, "known_limit": "Against 12 measured cases on GaN and SiC, ten of this method's conduction edges were within about 0.8 eV, as often high as low. MgO's was about 3 eV too low, and that of an oxide of Al and Ti 1.5 eV too high. So a change in the barrier for electrons between insulators was no better than predicting none.", "caveats": ["By our own rule, a cell is partly crystallised if its cations' strongest Bragg peak is over half a perfect crystal's. Glassy ones have 0.15 to 0.4 of it, and some lie between.", "The hybrid's gaps of these glasses can miss those of real films by about 2 eV either way. Silica's is 9.9 eV against a measured 8.9 (Afanas'ev and Stesmans, 2000), and MgO's barriers on GaN are 2.3 eV for holes and 0.1 for electrons, against a measured 1.2 and 2.8 (Supardan and colleagues, 2019)."], "quench_ps": 13.8, "partly_crystallised": false, "density_g_cm3": 4.395, "optical_permittivity_zz": 4.352, "gap_ev": {"r2scan": 4.08, "hse06": 5.218, "dielectric_dependent_pbe0": 5.797, "dielectric_dependent_pbe0_with_vibrations": 5.899}, "cations": {"Sc": {"anions_around": 5.944, "median_bond_angstrom": 2.114}, "Ta": {"anions_around": 6.25, "median_bond_angstrom": 2.019}}, "largest_force_left_ev_angstrom": 0.053, "structure_from_learned_potential": {"lattice_angstrom": [[10.912, 0.0, 0.0], [0.0, 10.912, 0.0], [0.0, 0.0, 10.912]], "sites_fractional": [["O", 0.4024, 0.1077, 0.8715], ["O", 0.9073, 0.4605, 0.4638], ["Sc", 0.593, 0.7364, 0.843], ["O", 0.8718, 0.1131, 0.8294], ["Sc", 0.7534, 0.3281, 0.4194], ["Sc", 0.1531, 0.3572, 0.0653], ["O", 0.0559, 0.5063, 0.2192], ["O", 0.6849, 0.6443, 0.9952], ["Sc", 0.4894, 0.9624, 0.7728], ["O", 0.2873, 0.7002, 0.1797], ["O", 0.856, 0.9355, 0.6314], ["Ta", 0.1, 0.918, 0.0285], ["Sc", 0.5278, 0.1382, 0.484], ["O", 0.2282, 0.487, 0.9594], ["O", 0.8188, 0.3139, 0.2525], ["Sc", 0.5205, 0.2358, 0.7815], ["Sc", 0.0729, 0.5434, 0.8511], ["O", 0.2167, 0.8891, 0.3419], ["Sc", 0.3087, 0.6475, 0.5479], ["O", 0.6634, 0.6042, 0.7369], ["Sc", 0.6571, 0.2376, 0.0821], ["Ta", 0.4352, 0.3428, 0.2588], ["Sc", 0.6311, 0.6593, 0.1753], ["Sc", 0.8537, 0.0611, 0.4986], ["O", 0.2579, 0.8171, 0.5921], ["Sc", 0.2327, 0.1701, 0.833], ["O", 0.6982, 0.779, 0.3291], ["O", 0.7611, 0.3816, 0.0132], ["Ta", 0.8704, 0.7516, 0.6804], ["O", 0.5628, 0.0747, 0.1253], ["O", 0.4351, 0.6334, 0.9521], ["Sc", 0.1089, 0.8505, 0.4909], ["O", 0.3497, 0.177, 0.2494], ["Sc", 0.3648, 0.8082, 0.0221], ["O", 0.6035, 0.9121, 0.9048], ["O", 0.7974, 0.7808, 0.83], ["Sc", 0.8787, 0.2808, 0.8932], ["Sc", 0.3543, 0.5512, 0.0984], ["O", 0.0393, 0.8228, 0.6882], ["O", 0.1866, 0.6103, 0.4163], ["O", 0.6497, 0.1808, 0.9052], ["Sc", 0.2013, 0.0666, 0.2764], ["Sc", 0.927, 0.169, 0.2018], ["O", 0.5036, 0.5133, 0.2056], ["Sc", 0.8884, 0.4564, 0.1351], ["O", 0.5384, 0.4191, 0.8242], ["O", 0.7687, 0.7222, 0.5467], ["Sc", 0.6287, 0.9451, 0.2264], ["O", 0.5211, 0.3069, 0.5914], ["O", 0.8336, 0.0167, 0.3164], ["O", 0.2206, 0.6164, 0.7459], ["O", 0.7054, 0.1579, 0.486], ["Sc", 0.3829, 0.817, 0.3094], ["Sc", 0.3628, 0.5015, 0.8203], ["O", 0.5201, 0.9544, 0.3896], ["O", 0.9791, 0.752, 0.3873], ["O", 0.9455, 0.9144, 0.944], ["O", 0.4742, 0.3023, 0.0855], ["O", 0.931, 0.229, 0.5401], ["Sc", 0.9458, 0.4057, 0.6367], ["O", 0.2876, 0.1684, 0.5109], ["O", 0.1004, 0.2274, 0.3337], ["O", 0.0541, 0.0249, 0.4665], ["Sc", 0.3939, 0.1282, 0.0653], ["Sc", 0.8581, 0.7366, 0.0066], ["O", 0.2259, 0.2066, 0.0086], ["O", 0.6727, 0.4934, 0.4601], ["O", 0.4484, 0.7117, 0.4401], ["O", 0.5045, 0.8096, 0.1649], ["O", 0.7611, 0.8619, 0.1107], ["Sc", 0.9908, 0.001, 0.7645], ["O", 0.2806, 0.9633, 0.0996], ["Sc", 0.8717, 0.8473, 0.2643], ["Sc", 0.5907, 0.4786, 0.6233], ["O", 0.5745, 0.2784, 0.3329], ["Sc", 0.3399, 0.343, 0.5789], ["O", 0.3461, 0.4002, 0.4036], ["Sc", 0.1567, 0.4271, 0.3616], ["O", 0.2694, 0.4134, 0.1943], ["O", 0.8053, 0.602, 0.2173], ["O", 0.108, 0.1323, 0.6907], ["Sc", 0.1104, 0.679, 0.256], ["O", 0.9424, 0.5725, 0.979], ["O", 0.5586, 0.8212, 0.6724], ["Sc", 0.6999, 0.4879, 0.8757], ["O", 0.3761, 0.8378, 0.8427], ["O", 0.7946, 0.381, 0.7486], ["O", 0.1531, 0.9884, 0.8698], ["O", 0.5246, 0.0892, 0.655], ["Ta", 0.1123, 0.1874, 0.5224], ["O", 0.0594, 0.0355, 0.1601], ["O", 0.3241, 0.3175, 0.7639], ["Sc", 0.7535, 0.0142, 0.9446], ["O", 0.0079, 0.7915, 0.1382], ["O", 0.9515, 0.5957, 0.7012], ["Sc", 0.595, 0.8068, 0.4971], ["O", 0.4093, 0.5198, 0.6335], ["O", 0.0317, 0.3705, 0.8138], ["O", 0.1785, 0.7714, 0.9668], ["Sc", 0.2132, 0.7997, 0.774], ["O", 0.9823, 0.2987, 0.0679], ["O", 0.8062, 0.1238, 0.0793], ["Sc", 0.8164, 0.606, 0.4081], ["O", 0.139, 0.3651, 0.5495]]}, "structure_after_r2scan": {"lattice_angstrom": [[10.786, -0.645, -0.019], [-0.645, 10.802, -0.18], [-0.019, -0.18, 10.958]], "sites_fractional": [["O", 0.4229, 0.1253, 0.871], ["O", 0.864, 0.4555, 0.4793], ["Sc", 0.5954, 0.7258, 0.8491], ["O", 0.874, 0.0992, 0.8168], ["Sc", 0.7239, 0.3291, 0.4006], ["Sc", 0.1519, 0.353, 0.0581], ["O", 0.0625, 0.4943, 0.2152], ["O", 0.6927, 0.6467, 0.9921], ["Sc", 0.4999, 0.9643, 0.7811], ["O", 0.2841, 0.7139, 0.1793], ["O", 0.8046, 0.9011, 0.5923], ["Ta", 0.1074, 0.9142, 0.0342], ["Sc", 0.5209, 0.1285, 0.4804], ["O", 0.2219, 0.496, 0.9592], ["O", 0.8047, 0.2996, 0.2401], ["Sc", 0.5673, 0.2475, 0.7709], ["Sc", 0.0701, 0.5581, 0.8565], ["O", 0.23, 0.8975, 0.354], ["Sc", 0.3096, 0.6509, 0.5607], ["O", 0.6979, 0.6088, 0.7483], ["Sc", 0.6575, 0.2168, 0.086], ["Ta", 0.4457, 0.365, 0.2558], ["Sc", 0.6528, 0.6728, 0.1768], ["Sc", 0.8396, 0.0611, 0.5056], ["O", 0.257, 0.8216, 0.5998], ["Sc", 0.2545, 0.1624, 0.8202], ["O", 0.7207, 0.7788, 0.3391], ["O", 0.7555, 0.3642, 0.0095], ["Ta", 0.8432, 0.7362, 0.6807], ["O", 0.525, 0.0422, 0.1184], ["O", 0.4421, 0.6471, 0.9397], ["Sc", 0.1108, 0.8575, 0.499], ["O", 0.3264, 0.1968, 0.2369], ["Sc", 0.4329, 0.8721, 0.0359], ["O", 0.595, 0.8976, 0.9279], ["O", 0.8129, 0.8152, 0.8332], ["Sc", 0.866, 0.2704, 0.8831], ["Sc", 0.3572, 0.5785, 0.0928], ["O", 0.0173, 0.8341, 0.6719], ["O", 0.1938, 0.6122, 0.4148], ["O", 0.6714, 0.1561, 0.9027], ["Sc", 0.1964, 0.0758, 0.3052], ["Sc", 0.927, 0.1636, 0.2087], ["O", 0.5068, 0.5297, 0.1914], ["Sc", 0.8878, 0.4466, 0.1313], ["O", 0.5349, 0.4203, 0.8408], ["O", 0.7321, 0.6749, 0.5479], ["Sc", 0.6553, 0.9565, 0.2257], ["O", 0.5404, 0.3215, 0.5866], ["O", 0.8303, 0.0235, 0.323], ["O", 0.2251, 0.6177, 0.7433], ["O", 0.7041, 0.164, 0.4833], ["Sc", 0.3924, 0.8187, 0.3237], ["Sc", 0.3609, 0.4994, 0.8156], ["O", 0.5412, 0.956, 0.3905], ["O", 0.9813, 0.747, 0.3885], ["O", 0.9512, 0.948, 0.9716], ["O", 0.4984, 0.2993, 0.0947], ["O", 0.9383, 0.2238, 0.5687], ["Sc", 0.9188, 0.4046, 0.6442], ["O", 0.2845, 0.168, 0.4928], ["O", 0.0833, 0.2322, 0.3387], ["O", 0.046, 0.0239, 0.459], ["Sc", 0.3789, 0.1431, 0.0654], ["Sc", 0.8771, 0.733, 0.0032], ["O", 0.2244, 0.2108, 0.9905], ["O", 0.641, 0.4907, 0.4099], ["O", 0.454, 0.7213, 0.4532], ["O", 0.5219, 0.8028, 0.1798], ["O", 0.7775, 0.8409, 0.1239], ["Sc", 0.9958, 0.9868, 0.783], ["O", 0.2768, 0.9635, 0.0912], ["Sc", 0.9002, 0.8637, 0.2695], ["Sc", 0.6055, 0.5096, 0.5943], ["O", 0.5485, 0.2562, 0.3321], ["Sc", 0.3567, 0.3461, 0.5696], ["O", 0.3599, 0.4178, 0.4001], ["Sc", 0.1739, 0.4247, 0.3534], ["O", 0.282, 0.4179, 0.1841], ["O", 0.8113, 0.5894, 0.2114], ["O", 0.1155, 0.117, 0.6879], ["Sc", 0.1143, 0.6762, 0.2624], ["O", 0.919, 0.556, 0.9725], ["O", 0.5618, 0.8149, 0.6882], ["Sc", 0.7081, 0.4874, 0.8898], ["O", 0.3624, 0.8611, 0.8618], ["O", 0.763, 0.3559, 0.7503], ["O", 0.162, 0.9804, 0.8691], ["O", 0.5213, 0.0883, 0.6536], ["Ta", 0.1069, 0.1936, 0.533], ["O", 0.0533, 0.021, 0.1811], ["O", 0.3099, 0.3237, 0.7451], ["Sc", 0.7665, 0.9979, 0.9445], ["O", 0.0199, 0.7834, 0.1427], ["O", 0.9412, 0.6003, 0.7041], ["Sc", 0.6189, 0.8186, 0.5074], ["O", 0.4265, 0.5321, 0.636], ["O", 0.0109, 0.3803, 0.8043], ["O", 0.091, 0.7552, 0.9274], ["Sc", 0.2061, 0.8049, 0.7761], ["O", 0.9728, 0.2805, 0.0598], ["O", 0.7738, 0.0838, 0.1089], ["Sc", 0.81, 0.6078, 0.395], ["O", 0.1581, 0.3709, 0.5398]]}, "run_times": ["r²SCAN and HSE06 on the channel's crystal in our DFT code (4 atoms): 11 s on 16 vCPUs (Intel Xeon).", "melt and quench of the insulator on the channel with PET-MAD, 10 runs (286 atoms): 874 to 1,644 s each on 16 vCPUs (AMD EPYC, Intel Xeon).", "r²SCAN relaxation of the stack in our DFT code, 10 runs (376 atoms): 306 to 692 s each on 16 vCPUs (AMD EPYC, Intel Xeon).", "melt, quench and vibrations of the glass with PET-MAD, on its energy's gradient, 6 runs (104 atoms): 2,960 to 3,583 s each on 4 vCPUs (AMD EPYC).", "r²SCAN relaxation of the glass in our DFT code, 6 runs (104 atoms): 109 to 654 s each on 16 vCPUs (AMD EPYC, Intel Xeon).", "levels of the glass in our DFT code, once with HSE06 and twice with dielectric-dependent PBE0, 6 runs (104 atoms): 210 to 414 s each on 16 vCPUs (AMD EPYC)."]}